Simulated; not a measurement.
{"formula": "NaIr2Ga2", "space_group": "P4/mbm", "property": "relaxed structure and formation energy", "method": {"name": "r²SCAN", "program": "our DFT code", "known_error": "On alloys and other crystals with few anions or none in our tests, it missed measured formation enthalpies by 0.05 eV per atom and volumes by 1.5% on average. Its competing phases and elements may have used any of our builds. Put on one zero, their energies agreed within 0.13 meV per atom in nine of ten, but about one magnetic run in fifty ended in another state."}, "notes": ["A learned potential took the relaxation's first steps, and DFT finished it. No distortion of lower symmetry was looked for, except any that an order of spins or orbitals brings, so the crystal may be unstable against one.", "The values with spin–orbit coupling rest on a further run, with no atom moved. All the others leave it out. In our tests on six compounds, our DFT code and VASP differed by 0.01 eV per atom on average in the coupling's effect on the formation energy.", "The hull is built from a list of measured and predicted phases of these elements, in the same method. Most of those were relaxed by a learned potential and then loosely by DFT, which in a few left the potential's cell as it was.", "In our tests the cohesive energies of 22 transition metals missed by 0.4 eV per atom on average, and a compound carries its elements' errors in proportion.", "The states at the Fermi level are averaged over about 0.1 eV.", "The formation energy is relative to bcc Na, fcc Ir and α-Ga.", "Our list of phases has no other structure of this formula, so none was compared."], "values": {"formation_energy_eV_per_atom": -0.399, "energy_above_hull_meV_per_atom": 0, "cohesive_energy_eV_per_atom": 4.6, "band_gap_eV": 0.0, "states_at_fermi_level_per_eV_per_atom": 0.22, "unenhanced_sommerfeld_coefficient_mJ_per_K2_per_mol_of_atoms": 0.52, "density_g_per_cm3": 11.75, "volume_Å3_per_atom": 15.45, "magnetic_order": "none", "formation_energy_with_spin_orbit_eV_per_atom": -0.38, "band_gap_with_spin_orbit_eV": 0.0, "states_at_fermi_level_with_spin_orbit_per_eV_per_atom": 0.25, "dimensions_of_bonding": 3, "is_polar": false, "nearest_neighbours_Å": {"Ir–Ga": 2.57, "Na–Ga": 2.83}, "neighbours": {"Na": "4 Ga at 2.83 Å, 2 Na at 2.85 Å and 8 Ir at 3.15 Å", "Ir": "6 Ga (2 at 2.57 and 4 at 2.60 Å), 3 Ir (2 at 2.85 and 1 at 3.13 Å) and 4 Na at 3.15 Å", "Ga": "6 Ir (2 at 2.57 and 4 at 2.60 Å), 2 Na at 2.83 Å and 3 Ga (2 at 2.85 and 1 at 3.01 Å)"}, "lowest_mixture_of_other_formulas": [{"formula": "IrGa", "space_group": "C2/m", "share_of_atoms": 0.8, "formation_energy_eV_per_atom": -0.441, "structure_is_by_analogy": true}, {"formula": "Na", "share_of_atoms": 0.2}], "energy_above_that_mixture_meV_per_atom": -46}, "structure": {"cell": {"a": 7.367, "c": 2.847}, "sites": [["Na", "2a", 0, 0, 0], ["Ir", "4h", 0.1502, 0.6502, 0.5], ["Ga", "4g", 0.3555, 0.8555, 0]], "relaxed_in": "r²SCAN", "before_relaxation": {"source": "a calculated one from the Open Quantum Materials Database", "space_group": "P4/mbm", "cell": {"a": 7.438, "c": 2.873}, "sites": [["Na", "2a", 0, 0, 0], ["Ir", "4h", 0.1505, 0.6505, 0.5], ["Ga", "4g", 0.3556, 0.8556, 0]]}}, "notes_on_the_results": {"notes": ["The IrGa in the mixture lies 11 meV per atom below a measured form, which is in space group Pm-3m (COD 1523837).", "The relaxed crystal is itself among the listed phases, one from OQMD.", "No lower state came from starting with parallel spins."]}, "run_times": {"relaxation_and_ground_state": ["The learned potential PET-MAD, first guess at the structure, which DFT may not use (10 atoms): 14 s on 4 vCPUs (AMD EPYC).", "Our DFT code, r²SCAN single point, 5 runs (10 atoms): from 15 s (72 k-points, spin-polarised) to 32 s (550 k-points) on 4 vCPUs (Intel Xeon), summing to 2.0 min.", "Our DFT code, r²SCAN relaxation (10 atoms, 252 k-points, 6 steps): 19 s on 4 vCPUs (Intel Xeon).", "Our DFT code, r²SCAN single point with band energies (10 atoms, 288 k-points, bands at 168 k-points): 22 s on 16 vCPUs (Intel Xeon).", "Our DFT code, r²SCAN single point with density of states (10 atoms, 162 k-points, 1,296-point k-mesh for the density of states): 23 s on 4 vCPUs (Intel Xeon).", "Our DFT code, r²SCAN+SOC single point with density of states (10 atoms, 162 k-points, 1,296-point k-mesh for the density of states): 26 s on 16 vCPUs (Intel Xeon).", "Together these used 25 vCPU-minutes."]}}